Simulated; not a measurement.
{"material": "amorphous Al₄₂Ti₃₀Zr₁₆La₁₂ oxide", "family": "amorphous high-κ oxides", "design": {"base": "Al", "second": "Ti", "second_percent": 30, "third": "Zr", "third_percent": 16, "fourth": "La", "fourth_percent": 12, "nitrogen": 0}, "nominal_atomic_percent": {"Al": 15.38, "La": 4.4, "O": 63.37, "Ti": 10.99, "Zr": 5.86}, "method": "One cell of this glass, which learned potentials quenched from the melt and DFT then relaxed. One cell's values scatter about the glass's. Springs kept the hot anions from pairing. So fast a quench leaves more disorder than a real glass has, and the composition may really crystallise or unmix. VASP then calculated the cells in r²SCAN+rVV10 at one k-point, without spin. A cell counts as relaxed if no force is over 0.15 eV/Å. A learned potential proposes how the ions follow a strain or a field, and directions in which it slides are pinned. That can leave one cell's modulus a fifth too high. The moduli are Voigt's averages, an upper bound. Neighbours are counted within 1.32 times the cation's usual distance to its three nearest anions, and their means are over the cations. The mean bond length averages each kind of bond's median. The formation energy is from the elements' crystals and molecules, whose runs had their own cutoff and k-meshes, with no correction. The electrons' responses are plain r²SCAN's. The spectrum is of independent electrons on a finer mesh, with the empty bands raised by HSE06's shift. Tauc's line is fitted where α is 30,000 to 200,000 per cm, and no gap is given where it ends well below the cells' lowest transitions. The index is at 633 nm, from ε∞ in a finite field, with that spectrum's dispersion.", "check_against_measurements": {"summary": "Against measurements on dense films and bulk glasses of oxides and oxynitrides, this method's mean error, and its root-mean-square error in a change, were: density 1% low and 5% (45 cases); Young's modulus 18% low and 21% (29 cases); index 1% high and 3% (34 cases); dielectric constant κ 3% low and 37% (76 cases); Tauc gap 13% low and 23% (31 cases, and 1 with no value). Over amorphous materials of all sorts, they were 1% high and 2% for 50 bond lengths, and 1% high and 13% for 53 coordination numbers. No formation energy or thermal conductivity was compared.", "properties": {"density": {"bar": "met", "least_change_taken_as_resolved": "12%"}, "Young's modulus": {"bar": "missed, with an error in a change of 21% (23% among films), against a bar of 11% and 64% for predicting no change", "least_change_taken_as_resolved": "26%"}, "refractive index": {"bar": "missed, with an error in a change of 4.1% among films, against a bar of 3.5% and 19% for predicting no change", "least_change_taken_as_resolved": "7%"}, "dielectric constant κ": {"bar": "missed, with an error in a change of 37% (45% among films), against a bar of 15% and 90% for predicting no change", "least_change_taken_as_resolved": "57%"}, "Tauc gap": {"bar": "missed, with an error in a change of 23%, against a bar of 9% and 39% for predicting no change", "least_change_taken_as_resolved": "26%"}, "mean bond length": {"bar": "missed, with an error in a change of 2.7% among films, against a bar of 2% and 22% for predicting no change", "least_change_taken_as_resolved": "4%"}, "mean coordination number": {"bar": "missed, with an error in a change of 13% (15% among films), against a bar of 10% and 69% for predicting no change", "least_change_taken_as_resolved": "17%"}}}, "atoms_in_the_cell": {"Al": 16, "La": 4, "O": 64, "Ti": 11, "Zr": 6}, "density_g_per_cm3": 4.355, "youngs_modulus_gpa": 149.44, "mean_coordination": 5.649, "mean_bond_length_angstrom": 2.034, "formation_energy_ev_per_atom": -3.392, "static_dielectric_constant": 16.859, "refractive_index": 2.049, "tauc_gap_ev": 4.266, "bulk_modulus_gpa": 119.947, "shear_modulus_gpa": 57.817, "electronic_dielectric_constant": 4.048, "hse06_gap_between_levels_at_gamma_ev": 4.131, "failures": [], "structure_from_the_learned_potential": {"cubic_cell_side_angstrom": 10.548, "positions_angstrom": {"Al": [[6.441, 7.894, 5.415], [7.296, 1.713, 10.002], [6.188, 6.867, 2.076], [6.63, 4.846, 5.201], [9.455, 8.402, 8.631], [0.34, 8.802, 4.762], [8.872, 6.339, 0.381], [0.493, 10.546, 2.739], [9.953, 1.037, 5.084], [0.584, 10.445, 7.9], [9.662, 0.41, 0.328], [9.173, 4.069, 4.839], [5.737, 2.771, 7.39], [8.612, 6.862, 3.613], [3.378, 5.443, 1.584], [7.048, 9.006, 10.471]], "La": [[7.658, 10.171, 2.992], [3.738, 8.144, 3.948], [4.251, 5.855, 7.28], [4.395, 9.783, 7.485]], "O": [[6.186, 2.887, 0.171], [9.812, 1.216, 1.932], [3.612, 2.051, 4.21], [3.276, 5.684, 4.89], [1.507, 9.063, 3.415], [2.473, 3.284, 6.309], [9.077, 2.024, 10.031], [8.112, 6.808, 1.927], [9.367, 2.482, 4.131], [10.195, 4.644, 3.25], [5.744, 4.13, 3.806], [7.904, 3.85, 6.135], [3.894, 3.887, 2.32], [5.524, 1.317, 6.245], [9.656, 6.943, 7.651], [0.461, 10.164, 6.038], [10.346, 7.26, 3.702], [0.026, 6.72, 0.261], [7.834, 3.123, 2.202], [8.081, 5.372, 4.298], [2.073, 6.294, 2.494], [1.067, 1.279, 3.979], [6.33, 8.593, 1.46], [1.351, 3.1, 8.972], [7.741, 0.114, 0.237], [5.878, 1.487, 2.973], [4.667, 7.872, 6.059], [10.224, 9.486, 1.351], [2.03, 0.419, 1.853], [5.772, 8.713, 9.328], [5.158, 4.001, 6.062], [7.776, 5.774, 9.619], [1.738, 5.479, 7.67], [6.786, 9.194, 6.782], [7.967, 8.214, 4.503], [6.624, 4.096, 8.286], [8.254, 0.734, 5.611], [8.501, 8.13, 10.044], [5.726, 9.68, 4.241], [3.498, 10.334, 5.227], [3.804, 10.079, 9.82], [0.785, 3.093, 1.199], [4.288, 3.093, 8.436], [6.738, 6.268, 6.39], [0.653, 8.727, 8.516], [1.311, 7.522, 5.756], [0.611, 0.396, 9.783], [9.791, 10.071, 3.956], [9.318, 4.48, 0.622], [2.326, 8.659, 0.605], [1.983, 3.844, 3.814], [9.78, 4.173, 8.379], [6.751, 1.399, 8.355], [6.166, 5.159, 1.316], [0.198, 2.038, 6.522], [9.178, 10.115, 8.085], [4.356, 6.934, 1.503], [3.029, 4.824, 10.538], [5.824, 6.949, 3.821], [10.494, 4.766, 5.835], [3.126, 1.903, 0.356], [3.045, 7.694, 8.385], [2.284, 0.48, 7.633], [5.051, 6.112, 9.499]], "Ti": [[6.222, 4.837, 10.009], [7.645, 0.15, 7.124], [2.298, 0.052, 0.059], [3.894, 3.98, 4.463], [0.89, 3.693, 7.159], [10.241, 3.465, 10.027], [9.665, 3.152, 2.305], [3.041, 3.24, 9.686], [5.044, 0.795, 4.557], [1.212, 7.187, 7.568], [6.108, 3.253, 2.158]], "Zr": [[4.093, 7.95, 10.183], [1.182, 5.613, 4.297], [8.252, 5.302, 7.608], [2.328, 2.407, 2.349], [0.816, 7.802, 1.636], [2.164, 1.292, 5.73]]}}, "structure_relaxed_by_dft": {"cubic_cell_side_angstrom": 10.556, "positions_angstrom": {"Al": [[6.452, 7.89, 5.409], [7.341, 1.715, 10.014], [6.144, 6.838, 2.082], [6.625, 4.813, 5.195], [9.334, 8.375, 8.488], [0.359, 8.793, 4.778], [8.876, 6.369, 0.397], [0.495, 10.538, 2.738], [9.979, 1.045, 5.089], [0.544, 10.406, 7.924], [9.689, 0.394, 0.347], [9.174, 4.081, 4.856], [5.739, 2.755, 7.394], [8.616, 6.867, 3.616], [3.333, 5.408, 1.572], [7.105, 9.026, 10.383]], "La": [[7.703, 10.18, 3.037], [3.714, 8.133, 4.026], [4.388, 5.85, 7.327], [4.452, 9.829, 7.525]], "O": [[6.237, 2.897, 0.178], [9.815, 1.206, 1.952], [3.608, 2.044, 4.242], [3.293, 5.688, 4.923], [1.505, 9.06, 3.401], [2.444, 3.275, 6.345], [9.116, 2.024, 10.068], [8.069, 6.875, 1.93], [9.42, 2.499, 4.149], [10.193, 4.663, 3.273], [5.72, 4.153, 3.805], [7.885, 3.829, 6.142], [3.874, 3.87, 2.329], [5.602, 1.288, 6.243], [9.212, 7.011, 7.447], [0.462, 10.182, 6.048], [10.348, 7.258, 3.747], [0.028, 6.709, 0.301], [7.831, 3.151, 2.265], [8.077, 5.379, 4.306], [2.029, 6.247, 2.491], [1.091, 1.259, 3.991], [6.129, 8.468, 1.185], [1.332, 3.096, 8.993], [7.76, 0.102, 0.247], [5.887, 1.486, 2.976], [4.699, 7.899, 6.099], [10.228, 9.476, 1.368], [2.008, 0.401, 1.829], [5.865, 8.808, 9.196], [5.133, 3.95, 6.057], [7.775, 5.742, 9.676], [1.748, 5.546, 7.676], [6.825, 9.237, 6.711], [7.963, 8.24, 4.476], [6.44, 4.21, 8.27], [8.255, 0.729, 5.53], [8.544, 8.123, 10.022], [5.705, 9.692, 4.171], [3.509, 10.352, 5.262], [3.917, 10.13, 9.919], [0.79, 3.103, 1.242], [4.261, 2.889, 8.416], [6.663, 6.244, 6.347], [0.541, 8.617, 8.42], [1.421, 7.572, 5.729], [0.607, 0.309, 9.783], [9.82, 10.069, 3.969], [9.321, 4.494, 0.658], [2.376, 8.64, 0.552], [1.976, 3.844, 3.84], [9.777, 4.221, 8.419], [6.827, 1.479, 8.346], [6.152, 5.154, 1.35], [0.18, 2.052, 6.538], [9.156, 10.139, 8.055], [4.305, 6.893, 1.592], [3.106, 4.78, 10.509], [5.821, 7.0, 3.816], [10.503, 4.762, 5.847], [3.115, 1.897, 0.381], [3.161, 7.795, 8.368], [2.256, 0.418, 7.68], [5.09, 6.22, 9.594]], "Ti": [[6.216, 4.857, 10.06], [7.64, 0.196, 7.064], [2.332, 0.034, 0.048], [3.875, 3.989, 4.479], [0.872, 3.715, 7.182], [10.252, 3.496, 10.052], [9.682, 3.17, 2.322], [3.048, 3.184, 9.673], [5.046, 0.795, 4.553], [1.557, 7.312, 7.59], [6.109, 3.248, 2.175]], "Zr": [[4.317, 8.048, 10.36], [1.176, 5.63, 4.333], [8.209, 5.313, 7.626], [2.335, 2.382, 2.386], [0.865, 7.809, 1.627], [2.154, 1.28, 5.778]]}}, "run_times": ["melt and quench on the learned potential PET-MAD-S 1.6 (with VASP's single points, to correct its pressure), 6 runs (101 atoms): 3,933 to 9,140 s each on 4 vCPUs (AMD EPYC, Intel Xeon).", "r²SCAN+rVV10 relaxation in VASP, 6 runs (101 atoms): 418 to 1,903 s each on 16 vCPUs (AMD EPYC).", "r²SCAN response to a field in VASP, 4 runs (101 atoms): 1,304 to 2,417 s each on 16 vCPUs (AMD EPYC, Intel Xeon).", "r²SCAN+rVV10 force constants in VASP, 4 runs (101 atoms): 579 to 918 s each on 16 vCPUs (AMD EPYC, Intel Xeon).", "r²SCAN+rVV10 elastic constants in VASP, 6 runs (101 atoms): 1,192 to 2,302 s each on 16 vCPUs (AMD EPYC, Intel Xeon).", "HSE06 levels in VASP, 4 runs (101 atoms): 218 to 515 s each on 16 vCPUs (AMD EPYC, Intel Xeon).", "r²SCAN optical spectrum in VASP, 4 runs (101 atoms): 764 to 1,178 s each on 16 vCPUs (AMD EPYC, Intel Xeon)."]}